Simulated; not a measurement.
{"material": "amorphous SiO₂/largely crystalline HfO₂ with an oxide layer of 75% Ho and 25% Ge", "family": "dipole layers between amorphous silica and largely crystalline hafnia", "design": {"dopant": "Ho", "codopant": "Ge", "share": 25}, "added_cations_1e14_per_cm2": {"Ge": 1.81, "Ho": 5.44}, "method": "Learned potentials made this structure. NEP89 quenched the two films, and PET-MAD relaxed them, and then, with every mass set to 25 u, melted the middle of the stack at 5000 K, held it at 3200 K for 4.5 ps, cooled it to 1400 K in 9 ps and then to 100 K, and relaxed it. r²SCAN in our DFT code at 500 eV (PAW, Γ point, dipole correction) then relaxed it for up to 12 steps, towards 0.12 eV/Å. Atoms tagged 0 stayed where the potentials put them, and those tagged 2 moved as one body. The undoped stacks' and crystalline oxides' values were calculated beforehand in our DFT code, with the same PAW files. A threshold shift is the vacuum step of a blank, which is the same stack with a layer of HfO₂, less this stack's. The learned potential is poor for open 4f shells, so it melted Y in place of Ho, and only the DFT relaxation tells the two apart. There Ho is trivalent, with its 4f electrons held in the core, so their levels are left out of the gap.", "check_against_measurements": "This method missed its check: for six elements, differences between mean shifts were 0.32 V off, where 0.25 was allowed and predicting no change gives 0.44. That supports a large change's direction, and not its size. The other quantities are unchecked. No measured shift was compared for Ge. No measured shift was compared for Ho.", "limits": "There is no silicon channel, gate metal or fixed charge, and the layer was put at the interface by hand. The potentials have no explicit long-range electrostatics. PET-MAD's energies favour large dipoles more than r²SCAN's do, so it probably exaggerates differences between layers. The slab's free faces can set its gap. The melt's height is fixed by an assumed volume for each oxide, which the added thickness mostly repeats.", "note": "This is one small glass. Its step scatters from glass to glass by 0.6 to 1.2 V, depending on the layer, so only the mean of many is a prediction. A state's shares are as our DFT code divides it among the atoms, and another division would give other shares.", "caution": "Some of these results are doubtful; see the notes after them.", "zero_of_the_shifts": "The blank only adds HfO₂ to HfO₂, which should shift nothing, yet its vacuum step lies 0.26 ± 0.05 V from that of the stack with no layer, for an unknown cause. So the zero of these shifts is unsure by about that much, and those from the blank were mostly more negative than the measured ones.", "threshold_shift_of_all_cells_V": {"mean": -0.332, "standard_error": 0.077, "cells": 127, "mean_from_the_stack_with_no_layer": -0.067}, "r2SCAN": {"vacuum_step_hafnia_less_silica_eV": -2.658, "slab_gap_eV": 3.745, "highest_filled_state_shares": {"O": 0.95, "Si": 0.02, "Hf": 0.02, "Ge": 0.0, "Ho": 0.01}, "lowest_empty_state_shares": {"O": 0.4, "Si": 0.0, "Hf": 0.6, "Ge": 0.0, "Ho": 0.0}, "threshold_shift_V": 0.978, "largest_force_left_eV_per_angstrom": 0.118, "dopants": {"Ge": {"effective_coordination_number": 4.19, "oxygen_bond_angstrom": 1.799, "share_of_its_oxygens_on_Si": 0.0, "share_of_its_oxygens_on_Hf": 0.89}, "Ho": {"effective_coordination_number": 5.34, "oxygen_bond_angstrom": 2.25, "share_of_its_oxygens_on_Si": 0.52, "share_of_its_oxygens_on_Hf": 0.68}}, "Si_O_Si_bridges": 41, "oxygens_on_one_Si": 14, "O_O_bonds": 0}, "structure_from_the_learned_potentials": {"cell_angstrom": [10.5, 10.5, 29.0], "elements": "O O Si O O Si O Si Si O O O Si O O O O O O O O O O Si O O O O O Si Si O Si Si O O O O Si O O O O Si Si O Si Si Si O O Si Si O Si O O O Si O O O Si O Si O O Si O O O Si O O Hf O O O Hf O Hf O O O O O O Hf O O Hf O O O O O Hf O Hf O Hf O Hf O Hf Hf O Hf Hf Hf O Hf O O Hf O O Hf O Hf O Hf O O O O O O O O Hf Hf O Hf O O O O Hf O Hf O O O O Ge O Ho O O O Ge O Ho Ho O O O Ho Ho O Ho O O O", "tags": "101110010000011110111100011001100101111000100010100000101101001000011010121221211211122112111121122211222212222121212122112212211112111222211212111111111111111111111", "positions_angstrom": [[6.805, 6.766, 10.965], [4.267, 9.809, 8.627], [3.577, 1.287, 11.334], [10.142, 2.542, 13.102], [2.136, 1.14, 12.104], [1.011, 0.326, 6.58], [6.202, 9.382, 6.707], [8.056, 0.112, 11.953], [4.406, 6.244, 7.049], [1.91, 1.123, 5.478], [3.037, 5.492, 7.439], [6.726, 3.792, 5.019], [10.164, 8.204, 6.467], [1.117, 6.436, 9.837], [9.667, 0.067, 12.128], [4.463, 10.49, 11.799], [8.653, 3.723, 11.183], [7.624, 4.59, 7.437], [2.055, 9.328, 10.246], [7.072, 6.717, 13.656], [4.318, 2.72, 11.605], [3.159, 1.204, 9.782], [8.337, 10.475, 7.697], [10.288, 6.881, 9.009], [7.386, 8.302, 8.746], [1.729, 3.956, 9.134], [7.618, 9.262, 11.158], [5.408, 3.419, 7.301], [9.9, 5.67, 8.003], [4.336, 9.266, 12.886], [6.051, 6.627, 12.431], [10.489, 1.35, 7.285], [3.357, 1.663, 6.005], [1.626, 4.989, 10.371], [8.288, 2.269, 6.366], [0.614, 4.475, 11.53], [3.105, 5.097, 11.002], [3.892, 0.644, 16.956], [7.727, 7.908, 10.281], [9.252, 4.658, 5.515], [2.946, 2.609, 7.286], [0.332, 9.541, 5.854], [4.997, 7.88, 12.407], [2.288, 4.052, 7.614], [7.985, 3.82, 6.047], [8.599, 2.178, 9.001], [7.778, 2.719, 10.279], [4.647, 9.438, 7.086], [2.788, 10.234, 9.161], [0.233, 6.815, 5.832], [1.908, 10.267, 7.804], [6.268, 4.406, 8.29], [8.918, 1.454, 7.604], [4.84, 5.424, 5.683], [1.491, 6.708, 17.023], [10.433, 8.205, 8.081], [2.778, 8.952, 13.312], [6.545, 3.648, 9.698], [7.622, 9.087, 7.361], [9.236, 7.265, 10.197], [4.16, 0.255, 6.233], [5.475, 5.844, 8.257], [9.798, 3.927, 12.297], [4.175, 7.852, 6.839], [10.364, 5.351, 6.47], [8.543, 8.26, 6.308], [1.026, 4.237, 6.613], [3.936, 4.236, 12.103], [5.202, 5.188, 12.491], [4.233, 2.712, 5.089], [7.417, 1.418, 11.187], [5.255, 3.833, 5.704], [5.575, 6.144, 18.175], [6.69, 0.868, 23.921], [6.737, 2.798, 19.76], [6.693, 4.367, 23.931], [1.439, 0.866, 23.921], [8.396, 0.033, 18.885], [2.734, 9.608, 23.552], [0.119, 2.601, 18.174], [6.719, 6.247, 19.859], [9.46, 2.616, 22.162], [5.901, 0.873, 20.295], [0.868, 0.174, 14.483], [3.328, 6.447, 19.451], [9.132, 7.868, 23.973], [6.738, 6.114, 21.969], [4.19, 4.578, 18.364], [5.466, 4.421, 20.268], [6.735, 9.618, 21.964], [1.503, 6.035, 19.924], [0.242, 0.842, 20.402], [3.329, 9.389, 19.273], [2.554, 4.054, 19.347], [6.739, 2.624, 21.967], [2.925, 5.832, 17.056], [9.442, 4.3, 18.35], [1.487, 6.112, 21.969], [2.737, 2.612, 23.555], [6.691, 7.869, 23.922], [7.129, 9.401, 19.83], [8.224, 2.515, 18.371], [7.986, 9.614, 23.547], [4.207, 9.61, 22.162], [0.073, 0.866, 22.447], [7.987, 2.614, 23.551], [8.049, 7.67, 19.602], [7.987, 6.114, 23.554], [2.736, 6.109, 23.556], [0.072, 7.864, 22.448], [3.88, 7.862, 23.979], [4.407, 0.617, 18.881], [3.885, 4.36, 23.981], [4.455, 8.38, 16.388], [5.321, 7.862, 22.451], [0.656, 7.887, 20.238], [4.209, 6.112, 22.168], [1.534, 1.936, 13.832], [1.438, 7.861, 23.924], [0.076, 4.365, 22.452], [8.919, 4.801, 16.521], [1.327, 9.734, 19.605], [9.131, 0.862, 23.972], [9.458, 9.616, 22.156], [2.709, 1.204, 19.693], [3.879, 0.856, 23.974], [1.489, 2.622, 21.968], [0.487, 5.937, 18.119], [0.177, 4.379, 20.288], [5.804, 9.538, 18.278], [4.264, 7.878, 18.272], [5.326, 4.364, 22.455], [0.418, 10.425, 17.981], [1.294, 2.552, 19.865], [1.96, 8.186, 17.456], [4.212, 2.614, 22.168], [1.485, 9.613, 21.965], [9.135, 4.363, 23.975], [5.321, 0.862, 22.449], [5.154, 2.634, 18.532], [9.363, 9.999, 14.466], [1.442, 4.364, 23.929], [5.527, 7.9, 20.308], [9.459, 6.115, 22.165], [4.885, 9.798, 14.303], [4.506, 1.996, 15.911], [8.293, 8.771, 15.63], [9.208, 3.143, 15.165], [3.292, 1.534, 14.713], [10.074, 8.332, 13.626], [6.153, 1.566, 15.754], [9.485, 1.024, 17.883], [7.64, 0.069, 13.547], [1.02, 9.419, 12.088], [8.982, 6.754, 14.673], [9.31, 4.831, 13.552], [0.909, 6.442, 15.551], [4.028, 3.63, 16.428], [6.304, 9.764, 15.872], [2.868, 9.637, 15.483], [0.884, 3.22, 15.33], [2.379, 4.706, 15.234], [2.911, 3.94, 13.34], [7.945, 4.625, 19.629], [9.143, 1.057, 16.11]]}, "structure_after_r2SCAN": {"cell_angstrom": [10.5, 10.5, 29.0], "elements": "O O Si O O Si O Si Si O O O Si O O O O O O O O O O Si O O O O O Si Si O Si Si O O O O Si O O O O Si Si O Si Si Si O O Si Si O Si O O O Si O O O Si O Si O O Si O O O Si O O Hf O O O Hf O Hf O O O O O O Hf O O Hf O O O O O Hf O Hf O Hf O Hf O Hf Hf O Hf Hf Hf O Hf O O Hf O O Hf O Hf O Hf O O O O O O O O Hf Hf O Hf O O O O Hf O Hf O O O O Ge O Ho O O O Ge O Ho Ho O O O Ho Ho O Ho O O O", "tags": "101110010000011110111100011001100101111000100010100000101101001000011010121221211211122112111121122211222212222121212122112212211112111222211212111111111111111111111", "positions_angstrom": [[6.812, 6.94, 10.998], [4.267, 9.809, 8.627], [3.637, 1.49, 11.212], [10.16, 2.831, 13.155], [2.211, 1.43, 12.029], [1.011, 0.326, 6.58], [6.202, 9.382, 6.707], [8.13, 0.263, 11.959], [4.406, 6.244, 7.049], [1.91, 1.123, 5.478], [3.037, 5.492, 7.439], [6.726, 3.792, 5.019], [10.164, 8.204, 6.467], [1.164, 6.499, 9.767], [9.735, 0.362, 12.164], [4.498, 10.677, 11.665], [8.733, 3.843, 11.117], [7.624, 4.59, 7.437], [2.08, 9.481, 10.294], [7.126, 6.966, 13.677], [4.394, 2.92, 11.479], [3.199, 1.313, 9.678], [8.337, 10.475, 7.697], [10.288, 6.881, 9.009], [7.386, 8.302, 8.746], [1.756, 3.97, 9.147], [7.797, 9.393, 11.133], [5.408, 3.419, 7.301], [9.9, 5.67, 8.003], [4.418, 9.54, 12.841], [6.093, 6.85, 12.464], [10.489, 1.35, 7.285], [3.357, 1.663, 6.005], [1.7, 5.08, 10.312], [8.288, 2.269, 6.366], [0.715, 4.596, 11.513], [3.201, 5.27, 10.877], [3.983, 1.295, 16.884], [7.789, 8.004, 10.281], [9.252, 4.658, 5.515], [2.946, 2.609, 7.286], [0.332, 9.541, 5.854], [5.049, 8.11, 12.46], [2.288, 4.052, 7.614], [7.985, 3.82, 6.047], [8.599, 2.178, 9.001], [7.827, 2.801, 10.269], [4.647, 9.438, 7.086], [2.809, 10.306, 9.145], [0.233, 6.815, 5.832], [1.908, 10.267, 7.804], [6.268, 4.406, 8.29], [8.918, 1.454, 7.604], [4.84, 5.424, 5.683], [1.684, 7.268, 16.765], [10.433, 8.205, 8.081], [2.883, 9.258, 13.349], [6.571, 3.697, 9.712], [7.622, 9.087, 7.361], [9.248, 7.259, 10.202], [4.16, 0.255, 6.233], [5.475, 5.844, 8.257], [9.836, 4.167, 12.244], [4.175, 7.852, 6.839], [10.364, 5.351, 6.47], [8.543, 8.26, 6.308], [1.026, 4.237, 6.613], [4.024, 4.432, 11.994], [5.229, 5.41, 12.504], [4.233, 2.712, 5.089], [7.438, 1.55, 11.229], [5.255, 3.833, 5.704], [5.795, 6.801, 18.035], [6.922, 1.619, 23.785], [6.93, 3.518, 19.607], [6.925, 5.118, 23.795], [1.671, 1.617, 23.786], [8.654, 0.777, 18.891], [2.967, 10.359, 23.417], [0.33, 3.269, 18.044], [6.935, 6.941, 19.716], [9.692, 3.366, 22.026], [6.098, 1.615, 20.176], [1.041, 0.572, 14.422], [3.502, 7.154, 19.21], [9.364, 8.618, 23.838], [6.97, 6.865, 21.834], [4.373, 5.255, 18.116], [5.692, 5.138, 20.149], [6.967, 10.368, 21.828], [1.698, 6.779, 19.757], [0.446, 1.61, 20.285], [3.491, 10.068, 19.069], [2.797, 4.75, 19.194], [6.971, 3.375, 21.832], [3.082, 6.346, 16.826], [9.658, 4.984, 18.21], [1.719, 6.863, 21.834], [2.969, 3.362, 23.419], [6.923, 8.62, 23.787], [7.342, 10.128, 19.707], [8.422, 3.224, 18.218], [8.218, 10.365, 23.412], [4.439, 10.361, 22.026], [0.305, 1.616, 22.312], [8.22, 3.364, 23.416], [8.234, 8.391, 19.456], [8.219, 6.865, 23.419], [2.968, 6.86, 23.421], [0.304, 8.615, 22.313], [4.112, 8.612, 23.844], [4.604, 1.318, 18.747], [4.117, 5.111, 23.846], [4.765, 9.018, 16.314], [5.553, 8.613, 22.316], [0.885, 8.621, 20.115], [4.442, 6.863, 22.033], [1.654, 2.367, 13.726], [1.671, 8.612, 23.789], [0.308, 5.116, 22.316], [9.128, 5.422, 16.374], [1.556, 10.499, 19.544], [9.364, 1.613, 23.837], [9.69, 10.367, 22.02], [2.922, 1.88, 19.642], [4.112, 1.607, 23.839], [1.722, 3.372, 21.832], [0.698, 6.619, 17.964], [0.404, 5.105, 20.149], [6.026, 10.289, 18.172], [4.566, 8.589, 18.178], [5.558, 5.115, 22.32], [0.648, 11.085, 17.906], [1.537, 3.285, 19.73], [2.151, 8.776, 17.036], [4.444, 3.365, 22.032], [1.717, 10.363, 21.83], [9.367, 5.114, 23.84], [5.553, 1.613, 22.314], [5.356, 3.338, 18.378], [9.551, 10.367, 14.439], [1.674, 5.115, 23.794], [5.727, 8.608, 20.171], [9.692, 6.865, 22.03], [5.01, 10.238, 14.157], [4.63, 2.522, 15.732], [8.48, 9.167, 15.618], [9.405, 3.639, 15.14], [3.42, 1.93, 14.587], [10.22, 8.695, 13.621], [6.27, 2.056, 15.579], [9.715, 1.674, 17.791], [7.712, 0.212, 13.555], [1.148, 9.789, 12.138], [9.064, 7.135, 14.621], [9.384, 5.177, 13.432], [1.046, 6.838, 15.353], [4.177, 4.178, 16.202], [6.522, 10.304, 15.625], [3.046, 10.176, 15.404], [1.069, 3.706, 15.212], [2.521, 5.205, 15.014], [2.956, 4.162, 13.201], [8.166, 5.344, 19.478], [9.304, 1.566, 16.047]]}, "notes_on_the_results": {"known_limit": "Where our DFT code holds a lanthanide's 4f shell in the core, it uses pslibrary's PAW files with an added f projector. That projector was set by agreement with VASP, so a repeat in VASP isn't wholly independent. "}, "run_times": ["melt and quench of 2 cells with the learned potential PET-MAD, 64 runs (165 atoms): 2,125 to 6,753 s each on 4 vCPUs (AMD EPYC, Intel Xeon).", "r²SCAN relaxation in our DFT code, 128 runs (165 atoms): 125 to 867 s each on 16 vCPUs (AMD EPYC, Intel Xeon).", "HSE06 single point in our DFT code, 4 runs (165 atoms): 452 to 1,089 s each on 16 vCPUs (AMD EPYC, Intel Xeon)."]}